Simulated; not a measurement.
{"formula": "NaSCN·2H2O", "space_group": "C2/c", "property": "spin–orbit splittings at the band edges", "method": {"name": "r²SCAN with spin–orbit coupling", "program": "dft", "known_error": "In our tests on 11 semiconductors with no atom heavier than tellurium, r²SCAN's split-off energies were typically 5% under the measured ones (in Carrier and Wei, arXiv:cond-mat/0403409), while its gaps are usually too narrow, and its spin splittings have had only one test against measurement (Sakano et al., arXiv:1205.3005)."}, "notes": ["The bands, and so the gap, were made self-consistent with spin–orbit coupling, with no atom moved.", "The crystal has an inversion, which with time reversal keeps every level twofold, so no band's spins are split.", "Coordinates of k are in the reciprocal axes of the conventional cell.", "The remaining notes are on the crystal's structure and ground state.", "The gap in r²SCAN+rVV10 is typically 20 to 30% too narrow, by our tests."], "structure": {"cell": {"a": 11.972, "b": 13.67, "c": 6.222, "beta": 110.73}, "sites": [["Na", "4e", 0, 0.0661, 0.25], ["Na", "4e", 0, 0.8033, 0.25], ["C", "8f", 0.2252, 0.0727, 0.7051], ["O", "8f", 0.1154, 0.1875, 0.1507], ["O", "8f", 0.1361, 0.3303, 0.7426], ["N", "8f", 0.1224, 0.0657, 0.6701], ["H", "8f", 0.1164, 0.255, 0.2019], ["H", "8f", 0.1238, 0.3776, 0.8492], ["H", "8f", 0.1243, 0.3676, 0.6026], ["H", "8f", 0.1996, 0.1756, 0.1743], ["S", "8f", 0.1312, 0.4204, 0.2418]], "relaxed_in": "r²SCAN+rVV10", "starting_structure": "a measured one from the Crystallography Open Database"}, "values": {"r²SCAN_gap_without_the_coupling_eV": 4.6, "r²SCAN_gap_with_the_coupling_eV": 4.6, "valence_top_at": "zone-boundary point k = (0.5, 0.5, 0)", "conduction_bottom_at": "Γ", "valence_spin_splitting_meV": 0, "valence_spin_splitting_coefficient_α_eV_Å": 0, "conduction_spin_splitting_meV": 0, "conduction_spin_splitting_coefficient_α_eV_Å": 0}, "ground_state": {"method": "r²SCAN+rVV10", "program": "dft", "energy_above_hull_meV_per_atom": 89, "magnetic_order": "none"}, "notes_on_the_results": {"notes": ["Without the coupling, neither edge is a threefold level that lies clear of the other bands, so no split-off energy is given."]}, "run_times": {"this_property": ["r²SCAN single point (40 atoms, 24 k-points): 14 s on 4 vCPUs (AMD EPYC).", "r²SCAN single point (40 atoms, 90 k-points): 12 s on 16 vCPUs (AMD EPYC).", "r²SCAN single point with band energies, 2 runs (40 atoms, 24 k-points): 8 s (bands at 27 k-points) and 16 s (bands at 71 k-points) on 16 vCPUs (AMD EPYC).", "r²SCAN+SOC single point with band energies (40 atoms, 24 k-points, with a search for the band edges over many further k-points): 21 s on 16 vCPUs (AMD EPYC).", "Together these used 16 vCPU-minutes."]}}